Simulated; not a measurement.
{"formula": "Mn2CoNi2PtAl2", "space_group": "P-4m2", "property": "magnetic ground state among collinear orders", "method": {"name": "r²SCAN", "program": "dft", "known_error": "On metals of V to Ni other than oxides and halides in our tests, it told rightly whether a magnet has a net moment or is an antiferromagnet in 82 of 96, made strong magnets' net moments 14% too large on average, and gave moments to 13 of 22 that have no magnetic order. Its competing phases and elements may have used any of our builds. Put on one zero, their energies agreed within 0.13 meV per atom in nine of ten, but about one magnetic run in fifty ended in another state."}, "notes": ["The moments are spins alone, and a site's is that within a sphere whose radius is about 0.4 of its atom's shortest bond.", "A label such as Ni1 counts that element's sites, in the structure's order.", "The values with spin–orbit coupling rest on a further run, with no atom moved and the spins started along c. All the others leave it out.", "The polarisation is averaged over about 0.1 eV.", "Moments that are too large can reverse the polarisation's sign, as they do in iron.", "r²SCAN puts the magnetic metals Cr, Fe and Co too low in energy beside many of their compounds, so one that has been made can seem unstable, most of all where that element is among its competing phases.", "In our tests r²SCAN made most magnetic metals' net moments too large, a few by over half. A weak moment can be several times too large, and even a large one may not be real."], "caution": "Some of these results are doubtful; see the notes after them.", "structure": {"cell": {"a": 4.088, "c": 6.059}, "sites": [["Mn", "2g", 0, 0.5, 0.2332], ["Co", "1a", 0, 0, 0], ["Ni", "1b", 0.5, 0.5, 0], ["Ni", "1d", 0, 0, 0.5], ["Pt", "1c", 0.5, 0.5, 0.5], ["Al", "2g", 0, 0.5, 0.7611]], "relaxed_in": "r²SCAN", "starting_structure": "a calculated one from the Open Quantum Materials Database"}, "values": {"magnetic_order": "ferromagnetic", "kind_of_order_is_decided_in_this_method": true, "net_moment_μB_per_formula_unit": 10.26, "magnetisation_T": 1.18, "site_moments_μB": {"Mn": 3.61, "Co": 1.52, "Ni1": 0.65, "Ni2": 0.82, "Pt": 0.24, "Al": -0.05}, "spin_polarisation_at_fermi_level_percent": 23, "with_spin_orbit": {"sizes_of_spin_moments_μB": {"Mn": 3.63, "Co": 1.54, "Ni": {"from": 0.69, "to": 0.82}, "Pt": 0.26}, "net_spin_moment_μB_per_formula_unit": 10.4}, "without_it_on_the_same_k_points": {"sizes_of_spin_moments_μB": {"Mn": 3.63, "Co": 1.54, "Ni": {"from": 0.69, "to": 0.82}, "Pt": 0.27}, "net_spin_moment_μB_per_formula_unit": 10.42}, "list_of_orders": [{"order": "parallel spins", "energy_meV_per_magnetic_atom": 0}, {"order": "spins opposed in none of the Co–Mn pairs at 2.48 Å and all of the Mn–Mn pairs at 4.34 Å", "energy_meV_per_magnetic_atom": 53}, {"order": "spins opposed in 1/4 of the Co–Mn pairs at 2.48 Å and half of the Mn–Mn pairs at 4.34 Å", "energy_meV_per_magnetic_atom": 118}]}, "ground_state": {"method": "r²SCAN", "program": "dft", "energy_above_hull_meV_per_atom": 6}, "notes_on_the_results": {"notes": ["By their coarse meshes of k-points, the list's energies can be several meV off.", "This is the lowest state found from 11 collinear starts. The list's distances and energies, per Mn or Co or Ni atom, are from rougher runs with fewer k-points, on the structure relaxed from parallel spins. With the two compared states relaxed and with the full k-points, the best other state lies 50 meV per Mn or Co or Ni atom higher. The list leaves out further states, from +122 up."]}}